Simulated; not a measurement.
{"formula": "BaCuAgSb2", "space_group": "P4/nmm", "property": "relaxed structure and formation energy", "method": {"name": "r²SCAN+rVV10", "program": "dft"}, "notes": ["A learned potential took the relaxation's first steps, and DFT finished it. No distortion of lower symmetry was looked for, except any that an order of spins or orbitals brings, so the crystal may be unstable against one.", "The values with spin–orbit coupling rest on a further run, with no atom moved. All the others leave it out.", "The hull is built from a list of measured and predicted phases of these elements, in the same method. Most of those were relaxed by a learned potential and then loosely by DFT, which in a few left the potential's cell as it was.", "In our tests the cohesive energies of 22 transition metals missed by 0.4 eV per atom on average, and a compound carries its elements' errors in proportion.", "The states at the Fermi level are averaged over about 0.1 eV.", "A label such as Sb1 counts that element's sites, in the structure's order.", "The formation energy is relative to bcc Ba, fcc Cu, fcc Ag and rhombohedral Sb.", "Our list of phases has no other structure of this formula, so none was compared."], "structure": {"origin_choice": 2, "cell": {"a": 4.756, "c": 10.965}, "sites": [["Ba", "2c", 0.25, 0.25, 0.2494], ["Cu", "2c", 0.25, 0.25, 0.6181], ["Ag", "2a", 0.75, 0.25, 0], ["Sb", "2b", 0.75, 0.25, 0.5], ["Sb", "2c", 0.25, 0.25, 0.8561]], "relaxed_in": "r²SCAN+rVV10", "before_relaxation": {"source": "a calculated one from the Open Quantum Materials Database", "space_group": "P4/nmm", "origin_choice": 2, "cell": {"a": 4.792, "c": 11.199}, "sites": [["Ba", "2c", 0.25, 0.25, 0.2488], ["Cu", "2c", 0.25, 0.25, 0.621], ["Ag", "2a", 0.75, 0.25, 0], ["Sb", "2b", 0.75, 0.25, 0.5], ["Sb", "2c", 0.25, 0.25, 0.8565]]}}, "values": {"formation_energy_eV_per_atom": -0.589, "energy_above_hull_meV_per_atom": 0, "cohesive_energy_eV_per_atom": 3.61, "band_gap_eV": 0.0, "states_at_fermi_level_per_eV_per_atom": 0.35, "unenhanced_sommerfeld_coefficient_mJ_per_K2_per_mol_of_atoms": 0.81, "density_g_per_cm3": 7.4, "volume_Å3_per_atom": 24.8, "magnetic_order": "none", "formation_energy_with_spin_orbit_eV_per_atom": -0.59, "band_gap_with_spin_orbit_eV": 0.0, "states_at_fermi_level_with_spin_orbit_per_eV_per_atom": 0.34, "dimensions_of_bonding": 3, "is_polar": false, "nearest_neighbours_Å": {"Cu–Sb": 2.61, "Ag–Sb": 2.85, "Ba–Sb": 3.56}, "neighbours": {"Ba": "8 Sb (4 at 3.56 and 4 at 3.63 Å), 4 Ag at 3.62 Å and 4 Cu at 3.66 Å [1 more Sb at 4.31 Å]", "Cu": "5 Sb (1 at 2.61 and 4 at 2.71 Å) and 4 Ba at 3.66 Å", "Ag": "4 Sb at 2.85 Å, 4 Ag at 3.36 Å and 4 Ba at 3.62 Å", "Sb1": "4 Cu at 2.71 Å, 4 Sb at 3.36 Å and 4 Ba at 3.63 Å", "Sb2": "1 Cu at 2.61 Å, 4 Ag at 2.85 Å and 4 Ba at 3.56 Å"}, "lowest_mixture_of_other_formulas": [{"formula": "BaAg2Sb2", "space_group": "C2/m", "share_of_atoms": 0.5, "formation_energy_eV_per_atom": -0.583, "structure_is_from": "our own calculations"}, {"formula": "BaCu2Sb2", "space_group": "P4/nmm", "share_of_atoms": 0.5, "formation_energy_eV_per_atom": -0.557, "structure_is_from": "the Materials Project"}], "energy_above_that_mixture_meV_per_atom": -19}, "notes_on_the_results": {"notes": ["The relaxed crystal is itself among the listed phases, one from OQMD.", "No lower state came from starting with parallel spins."], "on_the_method": {"known_error": "On compounds with a large volume per atom in our tests, it missed measured formation enthalpies by 0.06 eV per atom and volumes by 1.7% on average. Its competing phases and elements may have used any of our builds. Put on one zero, their energies agreed within 0.13 meV per atom in nine of ten, but about one magnetic run in fifty ended in another state."}}, "run_times": {"relaxation_and_ground_state": ["The learned potential PET-MAD, first guess at the structure, which DFT may not use (10 atoms): 9 s on 4 vCPUs (AMD EPYC).", "r²SCAN+rVV10 single point, 5 runs (10 atoms): from 10 s (128 k-points, light settings) to 17 s (384 k-points) on 4 vCPUs (AMD EPYC), summing to 70 s.", "r²SCAN+rVV10 relaxation (10 atoms, 144 k-points, 5 steps): 8 s on 16 vCPUs (AMD EPYC).", "r²SCAN+rVV10 single point with band energies (10 atoms, 192 k-points, bands at 101 k-points): 13 s on 16 vCPUs (AMD EPYC).", "r²SCAN+rVV10 single point with density of states (10 atoms, 72 k-points, 576-point k-mesh for the density of states): 9 s on 16 vCPUs (AMD EPYC).", "r²SCAN+rVV10+SOC single point with density of states (10 atoms, 72 k-points, 576-point k-mesh for the density of states): 18 s on 16 vCPUs (AMD EPYC).", "Together these used 18 vCPU-minutes."]}}